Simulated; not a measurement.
{"material": "amorphous SiO₂/largely crystalline HfO₂ with an oxide layer of 75% Al and 25% Zr", "family": "dipole layers between amorphous silica and largely crystalline hafnia", "design": {"dopant": "Al", "codopant": "Zr", "share": 25}, "added_cations_1e14_per_cm2": {"Al": 5.44, "Zr": 1.81}, "method": "Learned potentials made this structure. NEP89 quenched the two films, and PET-MAD relaxed them, and then, with every mass set to 25 u, melted the middle of the stack at 5000 K, held it at 3200 K for 4.5 ps, cooled it to 1400 K in 9 ps and then to 100 K, and relaxed it. r²SCAN at 500 eV (PAW, Γ point, dipole correction) then relaxed it for up to 12 steps, towards 0.12 eV/Å. Atoms tagged 0 stayed where the potentials put them, and those tagged 2 moved as one body. The undoped stacks' and crystalline oxides' values were calculated beforehand in the DFT code, with the same PAW files. A threshold shift is the vacuum step of a blank, which is the same stack with a layer of HfO₂, less this stack's.", "check_against_measurements": "This method missed its check: for six elements, differences between mean shifts were 0.32 V off, where 0.25 was allowed and predicting no change gives 0.44. That supports a large change's direction, and not its size. The other quantities are unchecked. Measured with Al alone, in other stacks: +40 mV for each 10¹⁴/cm² (Suarez-Segovia et al., IEEE Electron Device Letters), and +0.12 V for 0.56 nm of its oxide (Zheng et al., IEEE Transactions on Electron Devices, 2022). No measured shift was compared for Zr.", "limits": "There is no silicon channel, gate metal or fixed charge, and the layer was put at the interface by hand. The potentials have no explicit long-range electrostatics. PET-MAD's energies favour large dipoles more than r²SCAN's do, so it probably exaggerates differences between layers. The slab's free faces can set its gap. The melt's height is fixed by an assumed volume for each oxide, which the added thickness mostly repeats.", "note": "This is one small glass. Its step scatters from glass to glass by 0.6 to 1.2 V, depending on the layer, so only the mean of many is a prediction. A state's shares are as the DFT code divides it among the atoms, and another division would give other shares.", "zero_of_the_shifts": "The blank only adds HfO₂ to HfO₂, which should shift nothing, yet its vacuum step lies 0.26 ± 0.05 V from that of the stack with no layer, for an unknown cause. So the zero of these shifts is unsure by about that much, and those from the blank were mostly more negative than the measured ones.", "threshold_shift_of_all_cells_V": {"mean": 0.137, "standard_error": 0.077, "cells": 126, "mean_from_the_stack_with_no_layer": 0.397}, "r2SCAN": {"vacuum_step_hafnia_less_silica_eV": -1.177, "slab_gap_eV": 4.195, "highest_filled_state_shares": {"O": 0.95, "Si": 0.0, "Hf": 0.03, "Zr": 0.0, "Al": 0.01}, "lowest_empty_state_shares": {"O": 0.41, "Si": 0.0, "Hf": 0.59, "Zr": 0.0, "Al": 0.0}, "threshold_shift_V": -0.089, "largest_force_left_eV_per_angstrom": 0.099, "dopants": {"Al": {"effective_coordination_number": 4.35, "oxygen_bond_angstrom": 1.804, "share_of_its_oxygens_on_Si": 0.4, "share_of_its_oxygens_on_Hf": 0.56}, "Zr": {"effective_coordination_number": 4.72, "oxygen_bond_angstrom": 2.054, "share_of_its_oxygens_on_Si": 0.56, "share_of_its_oxygens_on_Hf": 0.33}}, "Si_O_Si_bridges": 41, "oxygens_on_one_Si": 14, "O_O_bonds": 0}, "structure_from_the_learned_potentials": {"cell_angstrom": [10.5, 10.5, 29.0], "elements": "O O Si O O O O O O Si Si O Si Si Si O O O Si O O O Si O O O Si Si O O Si O O O Si O Si O O Si O O O O O Si O Si O Si Si O O Si Si Si O O O O O Si O O O O Si Si O O O O Hf O O Hf Hf O O Hf O O O Hf O O O O O O O O O Hf O O O Hf Hf O O Hf O Hf O O Hf O Hf O Hf O O O Hf O Hf Hf O O O O O Hf Hf O Hf Hf Hf Hf O O O O O O Hf O O O O Hf O O O O O Zr Zr Al Al O O Al O O O O O O O Al O Al Al", "tags": "011110111000001011111011111000010110111000100010011000110110111011010101211221211111222112112222112221111222212121111222221121121111112211222222111111111111111111111", "positions_angstrom": [[4.499, 5.243, 8.268], [3.449, 4.698, 10.731], [2.484, 4.782, 15.103], [7.823, 7.532, 13.359], [3.783, 7.771, 12.354], [5.368, 9.921, 8.098], [7.18, 4.903, 13.527], [9.393, 0.498, 10.105], [1.582, 6.565, 12.358], [0.792, 3.009, 8.918], [7.914, 2.068, 6.644], [8.447, 5.785, 8.777], [2.76, 0.124, 5.904], [0.438, 2.083, 6.133], [8.9, 6.644, 10.044], [2.792, 8.955, 5.49], [1.069, 4.133, 11.758], [9.032, 8.266, 9.867], [0.405, 5.627, 11.912], [7.824, 6.245, 11.2], [0.358, 9.306, 11.57], [0.823, 3.657, 5.749], [4.589, 8.125, 11.004], [5.909, 1.286, 10.074], [8.291, 9.706, 11.941], [7.826, 2.554, 11.167], [2.469, 3.506, 11.143], [3.788, 9.513, 8.291], [1.086, 4.467, 8.199], [6.609, 2.054, 5.639], [2.963, 7.455, 6.321], [5.039, 6.716, 10.309], [4.731, 3.863, 6.014], [2.833, 2.526, 12.387], [4.762, 5.173, 9.872], [4.02, 1.155, 5.485], [2.645, 7.242, 13.36], [10.364, 6.102, 10.478], [5.922, 8.805, 11.683], [8.201, 5.135, 7.32], [9.337, 1.757, 5.891], [6.716, 5.608, 6.751], [1.013, 4.566, 14.368], [8.079, 3.522, 7.348], [2.84, 0.066, 7.523], [6.01, 0.874, 8.513], [3.304, 3.462, 14.727], [5.057, 2.26, 6.171], [9.622, 5.495, 6.55], [9.278, 1.96, 10.837], [6.222, 2.619, 11.014], [3.342, 8.028, 7.798], [1.396, 0.926, 5.443], [5.08, 5.308, 6.738], [4.014, 0.549, 16.244], [8.055, 5.974, 12.785], [7.493, 1.018, 7.834], [2.065, 2.637, 9.85], [7.469, 4.448, 18.223], [1.676, 6.366, 6.338], [5.862, 4.024, 10.22], [7.137, 8.93, 12.709], [9.945, 3.014, 9.788], [4.261, 6.503, 5.94], [3.839, 9.158, 9.957], [9.448, 7.209, 15.491], [0.707, 5.04, 6.687], [9.455, 9.539, 10.828], [0.707, 1.94, 7.715], [3.135, 6.146, 14.473], [5.08, 1.998, 7.784], [7.076, 9.578, 14.203], [9.049, 4.706, 22.018], [5.546, 7.368, 19.65], [8.419, 9.775, 16.353], [3.798, 2.119, 23.123], [7.298, 2.12, 23.125], [5.567, 2.072, 19.639], [5.547, 6.068, 23.498], [2.304, 8.902, 18.408], [3.763, 7.514, 17.763], [0.048, 0.266, 17.743], [9.148, 5.033, 19.998], [8.927, 9.014, 18.312], [0.294, 8.842, 21.742], [9.05, 3.264, 23.547], [3.797, 8.842, 21.739], [6.978, 1.717, 17.431], [6.967, 9.84, 18.823], [3.802, 6.12, 21.54], [0.383, 8.202, 18.08], [9.648, 5.612, 12.946], [7.292, 8.84, 21.74], [9.042, 9.954, 22.025], [7.296, 6.122, 21.54], [9.043, 0.82, 23.497], [2.174, 7.507, 19.794], [0.259, 6.568, 19.477], [5.545, 9.958, 22.028], [7.302, 3.591, 21.731], [2.047, 3.261, 23.541], [0.301, 1.416, 19.356], [4.2, 9.824, 18.95], [6.924, 0.623, 15.687], [0.174, 2.088, 15.369], [0.298, 6.122, 21.538], [5.55, 4.708, 22.016], [5.546, 0.823, 23.504], [0.294, 7.365, 23.128], [9.162, 10.36, 19.863], [3.796, 7.366, 23.128], [7.461, 2.066, 14.6], [9.042, 8.51, 23.552], [5.581, 4.927, 19.875], [10.217, 5.477, 15.849], [2.196, 2.386, 19.318], [7.314, 6.17, 19.396], [0.296, 2.118, 23.122], [2.045, 6.066, 23.494], [3.8, 3.59, 21.73], [2.046, 0.819, 23.495], [0.294, 0.871, 21.538], [7.334, 7.514, 17.758], [7.387, 1.207, 19.394], [7.292, 7.366, 23.129], [8.958, 7.556, 19.735], [5.666, 3.49, 17.812], [2.045, 9.953, 22.023], [5.587, 8.556, 18.021], [3.842, 6.114, 19.378], [1.561, 0.616, 13.833], [8.957, 2.41, 19.446], [1.88, 5.054, 19.71], [1.868, 4.917, 16.619], [3.804, 0.871, 21.54], [2.046, 8.509, 23.55], [3.762, 1.208, 19.425], [10.02, 9.639, 14.34], [7.293, 0.872, 21.541], [0.298, 3.591, 21.728], [5.543, 8.512, 23.557], [2.05, 4.705, 22.016], [9.046, 6.068, 23.496], [5.548, 3.266, 23.543], [8.796, 4.256, 15.734], [10.065, 5.58, 17.844], [3.821, 4.387, 18.174], [0.898, 2.525, 13.551], [0.526, 0.27, 15.766], [0.887, 9.594, 13.187], [4.212, 2.418, 13.618], [5.901, 3.91, 15.962], [2.547, 10.328, 16.503], [9.236, 3.995, 18.509], [1.91, 10.371, 19.813], [5.241, 9.958, 16.455], [0.318, 3.18, 18.144], [10.082, 1.925, 12.241], [5.46, 2.538, 12.418], [4.551, 1.117, 14.799], [4.137, 1.722, 17.387], [7.315, 3.801, 14.919], [1.927, 8.483, 14.04], [1.996, 3.927, 18.268], [8.66, 8.637, 14.913]]}, "structure_after_r2SCAN": {"cell_angstrom": [10.5, 10.5, 29.0], "elements": "O O Si O O O O O O Si Si O Si Si Si O O O Si O O O Si O O O Si Si O O Si O O O Si O Si O O Si O O O O O Si O Si O Si Si O O Si Si Si O O O O O Si O O O O Si Si O O O O Hf O O Hf Hf O O Hf O O O Hf O O O O O O O O O Hf O O O Hf Hf O O Hf O Hf O O Hf O Hf O Hf O O O Hf O Hf Hf O O O O O Hf Hf O Hf Hf Hf Hf O O O O O O Hf O O O O Hf O O O O O Zr Zr Al Al O O Al O O O O O O O Al O Al Al", "tags": "011110111000001011111011111000010110111000100010011000110110111011010101211221211111222112112222112221111222212121111222221121121111112211222222111111111111111111111", "positions_angstrom": [[4.499, 5.243, 8.268], [3.453, 4.756, 10.714], [2.431, 4.895, 15.053], [7.772, 7.644, 13.342], [3.801, 7.748, 12.307], [5.368, 9.921, 8.098], [7.086, 5.041, 13.412], [9.393, 0.561, 10.042], [1.523, 6.668, 12.357], [0.792, 3.009, 8.918], [7.914, 2.068, 6.644], [8.447, 5.785, 8.777], [2.76, 0.124, 5.904], [0.438, 2.083, 6.133], [8.915, 6.723, 9.981], [2.792, 8.955, 5.49], [1.052, 4.217, 11.716], [9.095, 8.333, 9.745], [0.376, 5.705, 11.89], [7.818, 6.427, 11.145], [0.383, 9.399, 11.496], [0.823, 3.657, 5.749], [4.589, 8.154, 10.97], [5.907, 1.311, 10.067], [8.294, 9.713, 11.829], [7.819, 2.587, 11.147], [2.455, 3.578, 11.113], [3.788, 9.513, 8.291], [1.086, 4.467, 8.199], [6.609, 2.054, 5.639], [2.963, 7.455, 6.321], [5.067, 6.761, 10.265], [4.731, 3.863, 6.014], [2.811, 2.61, 12.355], [4.775, 5.212, 9.861], [4.02, 1.155, 5.485], [2.628, 7.335, 13.317], [10.36, 6.172, 10.448], [5.892, 8.888, 11.635], [8.201, 5.135, 7.32], [9.337, 1.757, 5.891], [6.716, 5.608, 6.751], [0.968, 4.692, 14.299], [8.079, 3.522, 7.348], [2.84, 0.066, 7.523], [6.01, 0.874, 8.513], [3.223, 3.56, 14.669], [5.057, 2.26, 6.171], [9.622, 5.495, 6.55], [9.271, 2.002, 10.808], [6.218, 2.662, 10.983], [3.342, 8.028, 7.798], [1.396, 0.926, 5.443], [5.08, 5.308, 6.738], [3.97, 0.698, 16.168], [8.01, 6.107, 12.723], [7.493, 1.018, 7.834], [2.065, 2.663, 9.849], [7.425, 4.636, 18.124], [1.676, 6.366, 6.338], [5.885, 4.073, 10.192], [7.118, 9.029, 12.641], [9.939, 3.06, 9.769], [4.261, 6.503, 5.94], [3.809, 9.183, 9.947], [9.438, 7.387, 15.426], [0.707, 5.04, 6.687], [9.482, 9.594, 10.739], [0.707, 1.94, 7.715], [3.099, 6.258, 14.451], [5.08, 1.998, 7.784], [7.072, 9.748, 14.1], [9.002, 4.918, 21.907], [5.51, 7.555, 19.548], [8.429, 9.975, 16.24], [3.75, 2.331, 23.013], [7.25, 2.332, 23.015], [5.521, 2.265, 19.534], [5.499, 6.28, 23.388], [2.264, 9.086, 18.327], [3.72, 7.703, 17.669], [0.012, 0.435, 17.67], [9.105, 5.232, 19.888], [8.903, 9.206, 18.217], [0.246, 9.054, 21.631], [9.003, 3.476, 23.437], [3.75, 9.054, 21.628], [6.926, 1.907, 17.323], [6.94, 10.027, 18.711], [3.754, 6.332, 21.429], [0.352, 8.379, 17.979], [9.592, 5.703, 12.898], [7.244, 9.052, 21.63], [8.995, 10.166, 21.914], [7.248, 6.334, 21.429], [8.996, 1.032, 23.387], [2.134, 7.695, 19.702], [0.214, 6.756, 19.367], [5.498, 10.17, 21.918], [7.254, 3.804, 21.621], [1.999, 3.473, 23.431], [0.248, 1.61, 19.265], [4.169, 10.009, 18.876], [6.882, 0.8, 15.59], [0.081, 2.216, 15.29], [0.25, 6.334, 21.428], [5.503, 4.92, 21.906], [5.499, 1.035, 23.394], [0.247, 7.577, 23.018], [9.115, 10.564, 19.76], [3.748, 7.578, 23.017], [7.372, 2.249, 14.503], [8.994, 8.722, 23.442], [5.539, 5.122, 19.758], [10.153, 5.632, 15.75], [2.145, 2.57, 19.231], [7.28, 6.369, 19.282], [0.248, 2.33, 23.011], [1.998, 6.278, 23.384], [3.752, 3.802, 21.619], [1.998, 1.031, 23.384], [0.246, 1.083, 21.428], [7.295, 7.705, 17.638], [7.337, 1.395, 19.286], [7.245, 7.578, 23.018], [8.916, 7.757, 19.625], [5.62, 3.686, 17.73], [1.998, 10.165, 21.912], [5.553, 8.736, 17.93], [3.796, 6.309, 19.269], [1.555, 0.748, 13.809], [8.902, 2.603, 19.357], [1.829, 5.244, 19.61], [1.808, 5.055, 16.554], [3.756, 1.083, 21.43], [1.998, 8.721, 23.44], [3.717, 1.397, 19.324], [10.013, 9.76, 14.226], [7.246, 1.084, 21.431], [0.25, 3.803, 21.617], [5.495, 8.725, 23.446], [2.002, 4.917, 21.906], [8.999, 6.28, 23.386], [5.501, 3.478, 23.432], [8.714, 4.441, 15.616], [10.011, 5.757, 17.738], [3.764, 4.562, 18.092], [0.873, 2.643, 13.503], [0.452, 0.404, 15.691], [0.903, 9.733, 13.111], [4.177, 2.542, 13.565], [5.816, 4.11, 15.871], [2.502, 10.487, 16.434], [9.188, 4.178, 18.413], [1.874, 10.566, 19.715], [5.205, 10.117, 16.373], [0.263, 3.36, 18.054], [10.082, 1.963, 12.205], [5.423, 2.623, 12.366], [4.531, 1.255, 14.731], [4.088, 1.887, 17.29], [7.224, 3.976, 14.83], [1.97, 8.635, 13.942], [1.942, 4.1, 18.191], [8.641, 8.798, 14.827]]}, "run_times": ["melt and quench of 2 cells with the learned potential PET-MAD, 64 runs (165 atoms): 2,112 to 6,407 s each on 4 vCPUs (AMD EPYC, Intel Xeon).", "r²SCAN relaxation, 128 runs (165 atoms): 99 to 1,020 s each on 16 vCPUs (AMD EPYC, Intel Xeon).", "HSE06 single point, 3 runs (165 atoms): 383 to 416 s each on 16 vCPUs (AMD EPYC)."]}